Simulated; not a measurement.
{"formula": "CaSb2O4", "space_group": "P4_2/mbc", "property": "spin–orbit splittings at the band edges", "method": {"name": "r²SCAN with spin–orbit coupling", "program": "dft", "known_error": "In our tests on 11 semiconductors with no atom heavier than tellurium, r²SCAN's split-off energies were typically 5% under the measured ones (in Carrier and Wei, arXiv:cond-mat/0403409), while its gaps are usually too narrow, and its spin splittings have had only one test against measurement (Sakano et al., arXiv:1205.3005)."}, "notes": ["The bands, and so the gap, were made self-consistent with spin–orbit coupling, with no atom moved.", "The crystal has an inversion, which with time reversal keeps every level twofold, so no band's spins are split.", "The remaining notes are on the crystal's structure and ground state.", "The gap in r²SCAN is typically 20 to 30% too narrow, by our tests."], "caution": "The crystal's structure or ground state is in some doubt; see the notes after the results.", "values": {"r²SCAN_gap_without_the_coupling_eV": 2.96, "r²SCAN_gap_with_the_coupling_eV": 2.94, "valence_top_at": "Γ", "conduction_bottom_at": "Γ", "valence_spin_splitting_meV": 0, "valence_spin_splitting_coefficient_α_eV_Å": 0, "conduction_spin_splitting_meV": 0, "conduction_spin_splitting_coefficient_α_eV_Å": 0}, "structure": {"cell": {"a": 9.166, "c": 6.24}, "sites": [["Ca", "4d", 0, 0.5, 0.25], ["Sb", "8h", 0.1752, 0.184, 0], ["O", "8g", 0.1832, 0.6832, 0.25], ["O", "8h", 0.1449, 0.3906, 0]], "relaxed_in": "r²SCAN", "starting_structure": "a guess, made by putting other elements into another crystal's structure, and relaxing or resizing it with learned potentials"}, "ground_state": {"method": "r²SCAN", "program": "dft", "energy_above_hull_meV_per_atom": 52, "magnetic_order": "none"}, "notes_on_the_results": {"notes": ["Without the coupling, neither edge is a threefold level that lies clear of the other bands, so no split-off energy is given.", "The remaining notes are on the crystal's structure and ground state.", "Another structure of this formula, one built by analogy with a form of SrBi₂O₄, in space group C2/m, lies 50 meV per atom below the crystal."]}, "run_times": {"this_property": ["r²SCAN+SOC single point with band energies (28 atoms, 16 k-points, with a search for the band edges over many further k-points): 43 s on 16 vCPUs (Intel Xeon)."]}}